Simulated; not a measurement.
{"title": "Diffusion of Pd through HfC, by Hf vacancies", "series": ["Guests in HfC, on the Hf site", "Pd in conducting carbides, on a metal's site"], "method": "Plane-wave PAW DFT in our DFT code, in a neutral periodic cell of the ideal crystal, of fixed size, at 0 K, with no zero-point energy or spin–orbit coupling. The learned potentials PET-MAD-S 1.6 and PET-OMat-S 1.0 proposed starting structures, and give none of the values. r²SCAN relaxed them with quicker settings: a 2×2×2 k-mesh, a smearing of 0.2 eV, coarser grids, larger cores for a host's late metals, and plane waves that fade out around 390 eV. r²SCAN's energies are single points at those structures, on a 5×5×5 mesh (interpolated from a coarser one) with that cutoff at 390 eV and a search for lower electronic and magnetic states, and are extrapolated from a smearing of 0.1 eV to none. PBEsol, RPBE and optB86b-vdW gave single points on the coarse mesh, with spin only where r²SCAN has moments and with those structures stretched to each one's own lattice, and take r²SCAN's correction for the mesh.", "search": "As the barrier was high, each potential led a search of its own. In the one that is kept, the potential found 113 forms and tried 427 paths between them. Over both, r²SCAN made 96 relaxations, screened the saddles that could matter by single points, and made 78 climbing-image elastic bands, from bent starts. No saddle's vibrations were calculated. The search allows one vacancy, within 6.0 Å of the guest, and at most one host atom on a wrong site, so it leaves out clusters of vacancies. This is diffusion through the perfect lattice, while in a real film grain boundaries are often much faster.", "definitions": "The migration barrier is the highest saddle of the lowest path found on which the guest can travel without end, over the defect's lowest form. The pair has to travel as a whole, so the vacancy must also get round the guest, or leave it and come back. A binding energy is positive where the two attract. The activation energies are the highest saddle over the lone guest on its site, with and without the cost of making the vacancy, and hold at low temperature while few guests are paired. But where a vacancy costs less than the binding energy, most guests on these sites are paired in equilibrium, so the one with equilibrium vacancies counts from the pair, and equals the migration barrier. Clusters aren't allowed for. A guest that prefers another sort of site has to pay that difference too. A removed host atom goes to a reservoir at either of two limits. Each is where the host meets that pure element (hexagonal close-packed Hf; diamond) or, if that comes first, where the other element's vacancies cost nothing. Each method has its own limits, which are named as in r²SCAN. These are outer bounds, which ignore antisites, the host's other compounds and any that the guest would form. A relaxation volume is by how much the defect would swell a free crystal, and directions are on the conventional cell's three axes.", "known_errors": "Against measurements, the main method's activation energies with equilibrium vacancies, taken at a pure element's chemical potential or midway between the two and not at these records' narrower limits, were 51% off on average (2.25 eV, and at worst 101% too high, for Mo in MoSi₂) for 10 cases in TiC, ZrC, NbC, NiAl, MoSi₂, TiSi₂, CoSi₂ and TiN, and 9 were too high. That misses our mark for the values. The other functionals erred alike. The cell's size and the search's limits explain a part. The rest, which wasn't tested, is probably that real samples are off stoichiometry, and diffuse by clusters of defects or along boundaries. So diffusion in a real film may be many decades faster. The barrier wasn't checked apart from the other terms. In tests, a final mesh 1.6 times as dense moved 9 barriers by 0.01 eV on average (0.4% of their size, and 0.03 eV at most), and 21 vacancies' formation energies by 0.03 eV on average (1.4% of their size, and 0.13 eV at most). Cells of twice the size moved 14 barriers by 0.09 eV on average (3.0% of their size, and 0.39 eV at most), and 12 vacancies' formation energies by 0.07 eV on average (2.3% of their size, and 0.29 eV at most). VASP in our DFT code's place moved 7 barriers by 0.01 eV on average (0.3% of their size, and 0.02 eV at most), and 4 vacancies' formation energies by 0.01 eV on average (0.3% of their size, and 0.02 eV at most). The search can miss a lower path or form. Of 53 routes that a test searched again, twice as hard and with other potentials, 4 ended with a saddle or a resting form over 0.1 eV lower, and 2 with one that much higher, by up to 23% of the barrier. Binding energies are less sure in proportion. The denser mesh moved 7 of them by 0.03 eV on average (9% of their size, and 0.06 eV at most), and the larger cells moved 10 by 0.04 eV (10%, and 0.14 eV at most).", "doubts": ["Some of these results are doubtful; see the notes after them."], "host": {"name": "HfC", "structure": "rock salt", "space_group": "Fm-3m (225)", "r²SCAN lattice constants, Å": [4.641, 4.641, 4.641], "r²SCAN bulk modulus, GPa": 245, "supercell": "128 sites, at least 13.13 Å from their images", "formation energy, eV per atom": {"r²SCAN": -1.14, "PBEsol": -1.0, "RPBE": -0.97, "optB86b-vdW": -1.05}, "r²SCAN mean Bader charges, e": {"Hf": 2.07, "C": -2.07}, "r²SCAN chemical potentials, in eV from the pure elements'": {"Hf-rich (where C vacancies cost nothing)": {"Hf": -0.84, "C": -1.44}, "C-rich": {"Hf": -2.28, "C": 0.0}}}, "values": {"migration barrier, eV": {"r²SCAN": 5.64, "PBEsol": 5.85, "RPBE": 5.42, "optB86b-vdW": 5.57}, "vacancy's formation energy, eV": {"against pure Hf": {"r²SCAN": 9.13, "PBEsol": 9.01, "RPBE": 8.19, "optB86b-vdW": 9.04}, "Hf-rich (where C vacancies cost nothing)": {"r²SCAN": 8.29, "RPBE": 7.36, "optB86b-vdW": 8.36}, "C-rich": {"r²SCAN": 6.85, "RPBE": 6.24, "optB86b-vdW": 6.94}}, "activation energy with equilibrium vacancies, eV": {"Hf-rich (where C vacancies cost nothing)": {"r²SCAN": 11.95, "PBEsol": 11.35, "RPBE": 10.57, "optB86b-vdW": 11.74}, "C-rich": {"r²SCAN": 10.51, "PBEsol": 10.13, "RPBE": 9.45, "optB86b-vdW": 10.32}}, "the lone vacancy": "It rebuilds itself, which gains 0.72 eV in r²SCAN with the quicker settings. Empty or shared sites: Hf, C. An atom of C lies off the sites, 1.35 Å from an atom of C.", "binding energy of the lowest pair, eV": {"r²SCAN": 1.98}, "activation energy at a fixed concentration of vacancies, eV": {"r²SCAN": 3.66, "RPBE": 3.21, "optB86b-vdW": 3.38}, "the path's highest hop that moves the guest": {"in which": "the guest moves 3.76 Å", "its top over the lowest pair, eV": {"r²SCAN": 3.64, "PBEsol": 4.5, "RPBE": 3.7, "optB86b-vdW": 3.79}}, "directions": "That barrier is for travel in all three dimensions."}, "rates": {"about": "Each is log₁₀ of a rate in s⁻¹, as ν exp(−E/kT) with that functional's energy. ν is 3.1 THz, the frequency in a sine-shaped well of the limiting hop's r²SCAN height, length and mass. That leaves out the entropy and the number of equivalent hops, which can add two or more decades, and an error of 0.1 eV is 0.75 decades at 400 °C.", "one pair's passages over the highest saddle": {"100 °C": {"r²SCAN": -63.7, "PBEsol": -66.6, "RPBE": -60.7, "optB86b-vdW": -62.7}, "400 °C": {"r²SCAN": -29.7, "PBEsol": -31.3, "RPBE": -28.1, "optB86b-vdW": -29.2}, "800 °C": {"r²SCAN": -14.0, "PBEsol": -15.0, "RPBE": -13.0, "optB86b-vdW": -13.7}}}, "the lowest form, in r²SCAN": {"form": "The guest is on a site of Hf, 0.22 Å from its centre. Empty or shared sites: C (2.5 Å from the guest), C (2.5 Å from the guest), Hf (3.5 Å from the guest). An atom of C (4.1 Å from the guest) lies off the sites, 1.47 Å from an atom of C. An atom of C (4.1 Å from the guest) lies off the sites, 1.47 Å from an atom of C.", "guest's nearest atoms' distances, Å": {"C": [2.25, 2.25, 2.31, 2.31]}, "guest's Bader charge, e": -0.1, "guest's Bader volume, Å³": 20.1, "guest's moment, μB": 0.0, "relaxation volume, Å³": -5.8, "atoms around the guest (x y z from it, Å)": "C -2.25 -0.16 0.00; C 0.16 2.25 0.00; C 0.19 -0.20 2.29; C 0.20 -0.19 -2.29; Hf -2.15 2.15 0.00; Hf -2.15 -0.16 2.28; Hf 0.16 2.15 -2.28; Hf 0.16 2.15 2.29; Hf -2.15 -0.16 -2.29; Hf -2.26 -2.46 0.00; Hf 2.46 2.26 0.00; Hf 0.16 -2.46 -2.35; Hf 2.46 -0.16 2.35; Hf 0.14 -2.48 2.36; Hf 2.48 -0.14 -2.36"}, "the highest saddle, in r²SCAN": {"on a hop in which": "an atom of Hf moves 1.84 Å", "guest's nearest atoms' distances, Å": {"C": [2.31, 2.32, 2.32, 2.34, 2.37]}, "guest's Bader charge, e": 0.21, "guest's Bader volume, Å³": 16.9, "guest's moment, μB": 0.0, "relaxation volume, Å³": 0.9, "atoms around the guest (x y z from it, Å)": "C -2.31 -0.01 0.06; C 0.02 2.32 0.05; C 2.32 -0.03 0.10; C 0.00 -2.34 -0.09; C 0.02 0.01 -2.37; Hf 2.23 -2.28 -0.01; Hf 0.02 2.27 -2.25; Hf -2.23 -2.29 0.08; Hf -2.27 0.00 -2.27; Hf 2.31 0.00 -2.28; Hf -2.29 2.30 0.05; Hf 0.01 -2.29 -2.31; Hf 2.32 2.29 0.05; Hf 2.39 0.02 2.34; Hf 0.00 2.38 2.37; Hf -2.51 -0.02 2.31"}, "path": {"about": "Energies here are r²SCAN's with the quicker settings, over form A, which is the lowest with the final ones. These hops can be repeated without end, and each round advances the guest by 2.32 Å along [1 0 0] on average.", "forms": {"A": {"energy, eV": 0.0, "form": "The guest is on a site of Hf, 0.22 Å from its centre. Empty or shared sites: C (2.5 Å from the guest), C (2.5 Å from the guest), Hf (3.5 Å from the guest). An atom of C (4.1 Å from the guest) lies off the sites, 1.47 Å from an atom of C. An atom of C (4.1 Å from the guest) lies off the sites, 1.47 Å from an atom of C."}, "B": {"energy, eV": 0.39, "form": "The guest is on a site of Hf, 0.21 Å from its centre. Empty or shared sites: C (2.5 Å from the guest), C (2.5 Å from the guest), Hf (3.5 Å from the guest). An atom of C (3.4 Å from the guest) lies off the sites, 1.37 Å from an atom of C. An atom of C (4.0 Å from the guest) lies off the sites, 1.45 Å from an atom of C."}, "C": {"energy, eV": 0.91, "form": "The guest is on a site of Hf, 0.24 Å from its centre. Empty or shared sites: C (2.5 Å from the guest), C (2.5 Å from the guest), Hf (3.5 Å from the guest). An atom of C (3.2 Å from the guest) lies off the sites, 1.33 Å from an atom of C. An atom of C (3.2 Å from the guest) lies off the sites, 1.33 Å from an atom of C."}, "D": {"energy, eV": 0.32, "form": "The guest is on a site of Hf, 0.12 Å from its centre. Empty or shared sites: C (2.3 Å from the guest), Hf (3.4 Å from the guest). An atom of C (2.9 Å from the guest) lies off the sites, 1.34 Å from an atom of C."}, "E": {"energy, eV": 0.61, "form": "The guest is on a site of Hf, 0.06 Å from its centre. Empty or shared sites: C (2.3 Å from the guest), Hf (3.3 Å from the guest). An atom of C (3.4 Å from the guest) lies off the sites, 1.48 Å from an atom of C."}, "F": {"energy, eV": 0.83, "form": "The guest is on a site of Hf, 0.08 Å from its centre. Empty or shared sites: C (2.4 Å from the guest), Hf (3.3 Å from the guest). An atom of C (4.1 Å from the guest) lies off the sites, 1.35 Å from an atom of C."}, "G": {"energy, eV": 4.65, "form": "The guest is on a site of Hf, 0.08 Å from its centre. Empty or shared sites: C (2.4 Å from the guest), Hf (3.3 Å from the guest), C (5.3 Å from the guest). An atom of C (4.1 Å from the guest) lies off the sites, 1.34 Å from an atom of C. An atom of C (6.0 Å from the guest) lies off the sites, 1.47 Å from an atom of C."}, "H": {"energy, eV": 4.59, "form": "The guest is on a site of Hf, 0.07 Å from its centre. Empty or shared sites: C (2.4 Å from the guest), Hf (3.3 Å from the guest), C (5.3 Å from the guest), C (7.0 Å from the guest). An atom of C (4.1 Å from the guest) lies off the sites, 1.35 Å from an atom of C. An atom of C (6.2 Å from the guest) lies off the sites, 1.28 Å from an atom of C. An atom of C (7.5 Å from the guest) lies off the sites, 1.28 Å from an atom of C."}, "I": {"energy, eV": 4.44, "form": "The guest is on a site of Hf, 0.09 Å from its centre. Empty or shared sites: C (2.4 Å from the guest), Hf (3.3 Å from the guest), C (5.3 Å from the guest). An atom of C (4.1 Å from the guest) lies off the sites, 1.34 Å from an atom of C. An atom of C (5.9 Å from the guest) lies off the sites, 1.55 Å from an atom of C."}, "J": {"energy, eV": 5.26, "form": "The guest is on a site of Hf, 0.03 Å from its centre. Empty or shared sites: C (2.3 Å from the guest), Hf (3.3 Å from the guest), Hf (4.7 Å from the guest), C (5.2 Å from the guest). An atom of Hf (3.8 Å from the guest) lies off the sites, 2.2 Å from an atom of C. An atom of C (4.3 Å from the guest) lies off the sites, 1.46 Å from an atom of C. An atom of C (5.6 Å from the guest) lies off the sites, 1.46 Å from an atom of C."}, "K": {"energy, eV": 3.91, "form": "The guest is on a site of Hf, 0.09 Å from its centre. Empty or shared sites: C (2.4 Å from the guest), Hf (4.7 Å from the guest), C (5.3 Å from the guest). An atom of C (4.7 Å from the guest) lies off the sites, 1.57 Å from an atom of C. An atom of C (5.7 Å from the guest) lies off the sites, 1.33 Å from an atom of C."}, "L": {"energy, eV": 4.09, "form": "The guest is on a site of Hf, 0.08 Å from its centre. Empty or shared sites: C (2.4 Å from the guest), Hf (4.7 Å from the guest), C (5.3 Å from the guest). An atom of C (5.0 Å from the guest) lies off the sites, 1.46 Å from an atom of C. An atom of C (5.6 Å from the guest) lies off the sites, 1.33 Å from an atom of C."}, "M": {"energy, eV": 3.93, "form": "The guest is on a site of Hf, 0.11 Å from its centre. Empty or shared sites: C (2.4 Å from the guest), Hf (4.7 Å from the guest), C (5.3 Å from the guest), C (5.3 Å from the guest). An atom of C (4.7 Å from the guest) lies off the sites, 1.29 Å from an atom of C. An atom of C (5.6 Å from the guest) lies off the sites, 1.33 Å from an atom of C. An atom of C (5.7 Å from the guest) lies off the sites, 1.29 Å from an atom of C."}, "N": {"energy, eV": 4.11, "form": "The guest is on a site of Hf, 0.08 Å from its centre. Empty or shared sites: C (2.4 Å from the guest), Hf (4.7 Å from the guest), C (5.3 Å from the guest). An atom of C (5.0 Å from the guest) lies off the sites, 1.47 Å from an atom of C. An atom of C (5.7 Å from the guest) lies off the sites, 1.33 Å from an atom of C."}, "O": {"energy, eV": 0.62, "form": "The guest is on a site of Hf, 0.03 Å from its centre. Empty or shared sites: C (2.3 Å from the guest), Hf (4.6 Å from the guest). An atom of C (5.5 Å from the guest) lies off the sites, 1.35 Å from an atom of C."}, "P": {"energy, eV": 2.24, "form": "The guest is on a site of Hf, 0.59 Å from its centre. Empty or shared sites: C (2.4 Å from the guest), Hf (3.7 Å from the guest). An atom of C (2.0 Å from the guest) lies off the sites, 1.33 Å from an atom of C."}, "Q": {"energy, eV": 1.75, "form": "The guest is on a site of Hf, 0.43 Å from its centre. Empty or shared sites: C (2.2 Å from the guest), Hf (3.5 Å from the guest). An atom of C (1.9 Å from the guest) lies off the sites, 1.25 Å from an atom of C."}}, "hops": [{"from": "A", "to": "B", "in which": "an atom of C moves 1.3 Å", "top, eV": 0.67}, {"from": "B", "to": "C", "in which": "an atom of C moves 0.99 Å", "top, eV": 1.05}, {"from": "C", "to": "D", "in which": "an atom of C moves 1.83 Å", "top, eV": 1.76}, {"from": "D", "to": "E", "in which": "an atom of C moves 0.77 Å", "top, eV": 0.8}, {"from": "E", "to": "F", "in which": "an atom of C moves 0.68 Å and an atom of C moves 0.62 Å", "top, eV": 1.05}, {"from": "F", "to": "G", "in which": "an atom of C moves 1.61 Å", "top, eV": 4.89}, {"from": "G", "to": "H", "in which": "an atom of C moves 1.14 Å", "top, eV": 4.72}, {"from": "H", "to": "I", "in which": "an atom of C moves 1.31 Å", "top, eV": 4.8}, {"from": "I", "to": "J", "in which": "an atom of Hf moves 1.84 Å", "top, eV": 5.62}, {"from": "J", "to": "K", "in which": "an atom of Hf moves 1.74 Å", "top, eV": 5.44}, {"from": "K", "to": "L", "in which": "an atom of C moves 0.65 Å", "top, eV": 4.21}, {"from": "L", "to": "M", "in which": "an atom of C moves 1.12 Å", "top, eV": 4.39}, {"from": "M", "to": "N", "in which": "an atom of C moves 1.15 Å", "top, eV": 4.43}, {"from": "N", "to": "O", "in which": "an atom of C moves 1.52 Å", "top, eV": 4.32}, {"from": "O", "to": "N", "in which": "an atom of C moves 1.52 Å", "top, eV": 4.32}, {"from": "N", "to": "M", "in which": "an atom of C moves 1.15 Å", "top, eV": 4.43}, {"from": "M", "to": "L", "in which": "an atom of C moves 1.12 Å", "top, eV": 4.39}, {"from": "L", "to": "K", "in which": "an atom of C moves 0.65 Å", "top, eV": 4.21}, {"from": "K", "to": "J", "in which": "an atom of Hf moves 1.74 Å", "top, eV": 5.44}, {"from": "J", "to": "I", "in which": "an atom of Hf moves 1.84 Å", "top, eV": 5.62}, {"from": "I", "to": "H", "in which": "an atom of C moves 1.31 Å", "top, eV": 4.8}, {"from": "H", "to": "G", "in which": "an atom of C moves 1.14 Å", "top, eV": 4.72}, {"from": "G", "to": "F", "in which": "an atom of C moves 1.61 Å", "top, eV": 4.89}, {"from": "F", "to": "E", "in which": "an atom of C moves 0.68 Å and an atom of C moves 0.62 Å", "top, eV": 1.05}, {"from": "E", "to": "D", "in which": "an atom of C moves 0.77 Å", "top, eV": 0.8}, {"from": "D", "to": "P", "in which": "the guest moves 3.76 Å", "top, eV": 3.7}, {"from": "P", "to": "Q", "in which": "an atom of C moves 0.83 Å", "top, eV": 2.54}, {"from": "Q", "to": "D", "in which": "an atom of C moves 1.67 Å", "top, eV": 2.01}, {"from": "D", "to": "C", "in which": "an atom of C moves 1.83 Å", "top, eV": 1.76}, {"from": "C", "to": "B", "in which": "an atom of C moves 0.99 Å", "top, eV": 1.05}, {"from": "B", "to": "A", "in which": "an atom of C moves 1.3 Å", "top, eV": 0.67}]}, "notes_on_the_results": {"doubts": ["The search stopped with hops still untried that might give a lower path."]}, "run_times": ["r²SCAN relaxation of the perfect supercell, in our DFT code (128 atoms): 133 s on 16 vCPUs (AMD EPYC).", "r²SCAN single points at the full cutoff, on the fine mesh with a search for lower electronic states, and on the coarse mesh, in our DFT code, 2 runs (127 to 128 atoms): 669 to 695 s each on 32 vCPUs (AMD EPYC).", "single points in PBEsol, RPBE, optB86b-vdW, in our DFT code, 2 runs (127 to 128 atoms): 291 to 339 s each on 8 vCPUs (AMD EPYC, Intel Xeon).", "relaxations of a reference crystal or molecule in each functional, in our DFT code, 8 runs (1 to 8 atoms): 4 to 20 s each on 8 vCPUs (AMD EPYC, Intel Xeon).", "a search for forms and paths with the learned potential PET-OMat-S 1.0, which only proposes structures (127 atoms): 1,425 s on 8 vCPUs (Intel Xeon).", "a stretch of the search for the lowest path, which is many r²SCAN relaxations and elastic bands, in our DFT code, 2 runs (127 atoms): 857 to 2,091 s each on one H100.", "a search for forms and paths with the learned potential PET-MAD-S 1.6, which only proposes structures (127 atoms): 9,237 s on 8 vCPUs (AMD EPYC).", "r²SCAN single points at the full cutoff, on the fine mesh with a search for lower electronic states, and on the coarse mesh, in our DFT code, 5 runs (127 to 128 atoms): 38 to 51 s each on one H100.", "single points in PBEsol, RPBE, optB86b-vdW, in our DFT code, 2 runs (127 to 128 atoms): 11 to 27 s each on one H100.", "a search for single sites' forms with the learned potential PET-OMat-S 1.0, which only proposes structures, 2 runs (127 to 128 atoms): 50 to 692 s each on 4 vCPUs (AMD EPYC, Intel Xeon).", "r²SCAN relaxations of one site, in our DFT code, 2 runs (127 to 128 atoms): 204 to 1,408 s each on 8 vCPUs (AMD EPYC, AMD EPYC 9755)."]}